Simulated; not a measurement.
{"formula": "Sr2Bi2O7", "space_group": "Imma", "property": "point defect", "of": {"defect": "O vacancy", "site": ["O", "8h", 0, 0.0949, 0.2747]}, "method": {"name": "r²SCAN supercell at one k-point, searched from several starting structures in PBEsol, corrected for its size, and set against HSE06's band edges", "program": "VASP 6.6.1, with our DFT code for the band edges and the permittivity, and pydefect 0.10.1 for the correction", "known_error": "Seven anion vacancies' levels were 0.6 eV from measured ones on average; formation energies were 0.5 eV off for Schottky and Frenkel pairs, nearly all in halides, and a like calculation of neutral oxygen vacancies was 0.8 eV off."}, "notes": ["Charges from +2 to 0 were calculated, in a supercell of 88 atoms whose images lie 11.1 Å apart. There, at one mean-value k-point, away from Γ, VASP relaxed nine defect structures with PBEsol, and then, with r²SCAN, the best at each charge that the defect held. A relaxation stops, often at its first step in the second functional, once it is predicted to gain under 4 meV more in the first or 8 meV in the second, and that gain is counted. One that runs out of steps may have up to 50 meV left. The size correction (after Kumagai and Oba) uses a static permittivity of 15 to 24 by axis. Of three sites it is on the one that is lowest at a charge of +2, by 0.08 and 0.52 eV in PBEsol. Its other charges were started only there, and on another site its levels may differ."], "caution": "Some of these results are doubtful; see the notes after them.", "structure": {"cell": {"a": 7.814, "b": 10.811, "c": 7.892}, "sites": [["Sr", "4a", 0, 0, 0], ["Sr", "4c", 0.25, 0.25, 0.25], ["Bi", "4b", 0, 0, 0.5], ["Bi", "4d", 0.25, 0.25, 0.75], ["O", "4e", 0, 0.25, 0.8526], ["O", "8h", 0, 0.0949, 0.2747], ["O", "16j", 0.2115, 0.1185, 0.5599]], "relaxed_in": "r²SCAN", "starting_structure": "a guess, made by putting other elements into another crystal's structure, and relaxing or resizing it with learned potentials"}, "values": {"host_band_gap_eV": 1.67, "stable_charges": null, "transition_levels": [{"charges": "+2/+1", "above_valence_band_eV": null, "below_conduction_band_eV": null}], "formation_energy_with_fermi_level_at_valence_band_top_eV": {"+2": -2.12, "+1": null}, "formation_energy_with_fermi_level_in_mid_gap_eV": -0.45, "growth_for_these_energies": {"chemical_potentials_from_elements_at_0_K_eV": {"O": -0.67}, "in_equilibrium_with": ["solid SrBiO₃ from the Materials Project"]}}, "ground_state": {"method": "r²SCAN", "program": "our DFT code", "energy_above_hull_meV_per_atom": 0, "magnetic_order": "none"}, "notes_on_the_results": {"notes": ["Aligned by the mean electrostatic potential, HSE06's valence-band top lies 0.79 eV below r²SCAN's, and its conduction-band bottom 0.14 eV above r²SCAN's, whose gap is 0.74 eV with the supercell's settings. These values leave out spin–orbit coupling, which widens the ground state's gap by 0.04 eV. Unless it is said below, a deep level stays put while those edges move, so its depth changes by that edge's shift.", "The level (+2/+1) isn't settled: at a charge of +1, the search for a trapped electron found only one that has at most a quarter of its orbital on any one atom, and whose depth this method can't give. Whatever that state's energy, the charges +2 and 0 cross 1.51 eV above the valence-band top and 0.16 eV below the conduction-band bottom.", "At a charge of +2, its nearest Bi (at first 2.05 Å away) moves about 0.25 Å outwards, and its nearest Sr (at first 2.40 Å away) moves by under 0.05 Å on average. At a charge of 0, its nearest Bi (at first 2.05 Å away) moves by under 0.05 Å on average, and its nearest Sr (at first 2.40 Å away) moves by under 0.05 Å on average.", "By these energies the crystal can't form from O₂ at 1000 K and 1 bar (−1.10 eV for O), so the growth that needs the least of that gas is taken, whether or not it is the best.", "No run was made at a negative charge, since the search stops where PBEsol shows no level of the defect's own for more electrons, so such a state isn't ruled out.", "These further numbers aren't settled. A state at a charge of +1 isn't counted, since a carrier might trap itself more deeply. If it is counted, then by r²SCAN's own states, at +2, +1 and 0, (+2/+1) lies 0.02 eV inside the conduction band. A carrier in a wide orbital is counted from its band edge there, and moves with it from r²SCAN to HSE06. The energy of an electron in a wide orbital depends on the cell. At its one k-point, the perfect crystal's lowest empty level lies 0.49 eV above the conduction-band bottom. At a charge of +1 the search for a trapped electron found one that is bound by 0.29 eV, but only 16% of it lies on its leading atom. The distortion that traps the electron costs 0.53 eV, so that its light would peak at 0.85 eV.", "Whether a charge more negative than +1 is stable isn't known, since that turns on an energy that this method can't give.", "These numbers aren't settled, and are only for information. The charges that came out stable are +2 and 0. With the Fermi level at the valence-band top, the formation energy came out at −0.50 eV or less at a charge of +1 and 0.91 eV at 0. A bound isn't a run's energy, but that of the next charge with a weakly bound carrier added. Counted from the valence-band top, the runs put the level (+2/0) at 1.51 eV.", "With the Fermi level less than 1.06 eV above the valence-band top its energy is below zero, so it would form until it had pushed the Fermi level back.", "The remaining notes are on the crystal's structure and ground state.", "At its size, the gap in r²SCAN is typically 20 to 40% too narrow, by our tests, and can be under half the real one."]}, "run_times": {"this_property": ["Our DFT code, r²SCAN single point (22 atoms, 3×3×3 k-mesh): 12 s on 4 vCPUs (AMD EPYC).", "Our DFT code, HSE06 single point with band energies (22 atoms, 48 k-points, bands at 3 k-points): 16 min on 16 vCPUs (AMD EPYC).", "Our DFT code, r²SCAN single point with band energies (22 atoms, 4×4×4 k-mesh, bands at 4 k-points): 23 s on 4 vCPUs (AMD EPYC).", "Our DFT code, r²SCAN DFPT Γ-point phonons, permittivity and Born charges with their ground state (22 atoms, 4×4×4 k-mesh, further k-points of its own for the field's response): 2.1 min on 16 vCPUs (AMD EPYC).", "pydefect, finite-size charge corrections, 11 runs: 2 to 4 s each on 4 vCPUs, summing to 32 s.", "Its runs, timed or not, include those on the perfect crystal, and any on an element, but not those behind its hull of competing phases."]}}